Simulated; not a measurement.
{"formula": "SrBr2·6H2O", "space_group": "P321", "property": "infrared spectrum", "method": {"name": "r²SCAN+rVV10, from the harmonic vibrations at Γ and the Born charges, with the response to a field in r²SCAN", "program": "dft", "known_error": "In our tests of r²SCAN on 200 measured infrared and Raman lines of 41 crystals, half of the frequencies were within 1.6% and nine in ten within 7%, soft ones worst, but no intensity was compared with a measurement."}, "notes": ["By symmetry, the optical modes are 9A1, seen in Raman spectra alone; 11A2, seen in infrared spectra alone; and 20E, seen in both Raman and infrared spectra.", "Only a few kinds of bond are examined in naming a mode's motion, so it may also stretch others.", "The lines are at their harmonic, transverse frequencies. Stability away from Γ wasn't calculated. Intensities are areas, averaged over directions and for a mole of the formula as it's written. A relative one has the largest as 100, and is null where symmetry forbids the line. Brackets give the direction of the field that is absorbed. Only the main shares of the kinetic energy are given.", "Harmonic stretches of bonds to H lie several per cent above the real ones.", "The remaining notes are on the crystal's structure and ground state.", "The gap in r²SCAN+rVV10 is typically 20 to 30% too narrow, by our tests."], "values": {"infrared_active_lines": 31, "strongest_line_cm-1": 3524, "its_intensity_km_per_mol": 5646, "total_intensity_km_per_mol": 16882, "highest_polar_longitudinal_frequency_cm-1": 3666, "lines": [{"frequency_cm-1": 57, "symmetry": "A2 (∥ c)", "relative_intensity": 0, "raman_active": false, "kinetic_energy": "Br 47%, Sr 34%, O 17%"}, {"frequency_cm-1": 61, "symmetry": "A1", "relative_intensity": null, "raman_active": true, "kinetic_energy": "Br 100%"}, {"frequency_cm-1": 75, "symmetry": "E (⊥ c)", "relative_intensity": 0, "raman_active": true, "kinetic_energy": "Br 80%"}, {"frequency_cm-1": 96, "symmetry": "E (⊥ c)", "relative_intensity": 2, "raman_active": true, "kinetic_energy": "Br 44%, Sr 41%"}, {"frequency_cm-1": 108, "symmetry": "A2 (∥ c)", "relative_intensity": 1, "raman_active": false, "kinetic_energy": "O 86%", "motion": "shifts H₂O groups"}, {"frequency_cm-1": 114, "symmetry": "E (⊥ c)", "relative_intensity": 0, "raman_active": true, "kinetic_energy": "O 82%", "motion": "shifts H₂O groups"}, {"frequency_cm-1": 162, "symmetry": "A2 (∥ c)", "relative_intensity": 0, "raman_active": false, "kinetic_energy": "O 76%", "motion": "shifts H₂O groups"}, {"frequency_cm-1": 172, "symmetry": "E (⊥ c)", "relative_intensity": 0, "raman_active": true, "kinetic_energy": "O 87%", "motion": "shifts H₂O groups"}, {"frequency_cm-1": 185, "symmetry": "E (⊥ c)", "relative_intensity": 0, "raman_active": true, "kinetic_energy": "O 80%", "motion": "shifts H₂O groups"}, {"frequency_cm-1": 198, "symmetry": "A2 (∥ c)", "relative_intensity": 0, "raman_active": false, "kinetic_energy": "O 63%, Sr 27%", "motion": "shifts H₂O groups"}, {"frequency_cm-1": 212, "symmetry": "E (⊥ c)", "relative_intensity": 0, "raman_active": true, "kinetic_energy": "O 75%, H 16%", "motion": "shifts H₂O groups"}, {"frequency_cm-1": 226, "symmetry": "A2 (∥ c)", "relative_intensity": 1, "raman_active": false, "kinetic_energy": "O 85%", "motion": "shifts H₂O groups"}, {"frequency_cm-1": 236, "symmetry": "E (⊥ c)", "relative_intensity": 0, "raman_active": true, "kinetic_energy": "O 80%", "motion": "shifts H₂O groups"}, {"frequency_cm-1": 247, "symmetry": "A1", "relative_intensity": null, "raman_active": true, "kinetic_energy": "O 89%", "motion": "shifts H₂O groups"}, {"frequency_cm-1": 270, "symmetry": "A1", "relative_intensity": null, "raman_active": true, "kinetic_energy": "O 89%", "motion": "shifts H₂O groups"}, {"frequency_cm-1": 284, "symmetry": "E (⊥ c)", "relative_intensity": 0, "raman_active": true, "kinetic_energy": "O 73%, Sr 16%", "motion": "shifts H₂O groups"}, {"frequency_cm-1": 388, "symmetry": "E (⊥ c)", "relative_intensity": 3, "raman_active": true, "kinetic_energy": "H 96%", "motion": "turns H₂O groups"}, {"frequency_cm-1": 400, "symmetry": "E (⊥ c)", "relative_intensity": 0, "raman_active": true, "kinetic_energy": "H 95%", "motion": "turns H₂O groups"}, {"frequency_cm-1": 414, "symmetry": "A2 (∥ c)", "relative_intensity": 0, "raman_active": false, "kinetic_energy": "H 88%", "motion": "turns H₂O groups"}, {"frequency_cm-1": 420, "symmetry": "A1", "relative_intensity": null, "raman_active": true, "kinetic_energy": "H 100%", "motion": "turns H₂O groups"}, {"frequency_cm-1": 426, "symmetry": "A2 (∥ c)", "relative_intensity": 30, "raman_active": false, "kinetic_energy": "H 92%", "motion": "turns H₂O groups"}, {"frequency_cm-1": 508, "symmetry": "E (⊥ c)", "relative_intensity": 0, "raman_active": true, "kinetic_energy": "H 90%", "motion": "turns H₂O groups"}, {"frequency_cm-1": 520, "symmetry": "A2 (∥ c)", "relative_intensity": 2, "raman_active": false, "kinetic_energy": "H 94%", "motion": "turns H₂O groups"}, {"frequency_cm-1": 525, "symmetry": "E (⊥ c)", "relative_intensity": 8, "raman_active": true, "kinetic_energy": "H 92%", "motion": "turns H₂O groups"}, {"frequency_cm-1": 648, "symmetry": "E (⊥ c)", "relative_intensity": 4, "raman_active": true, "kinetic_energy": "H 99%", "motion": "turns H₂O groups"}, {"frequency_cm-1": 648, "symmetry": "A1", "relative_intensity": null, "raman_active": true, "kinetic_energy": "H 100%", "motion": "turns H₂O groups"}, {"frequency_cm-1": 675, "symmetry": "E (⊥ c)", "relative_intensity": 1, "raman_active": true, "kinetic_energy": "H 94%", "motion": "turns H₂O groups"}, {"frequency_cm-1": 682, "symmetry": "A2 (∥ c)", "relative_intensity": 4, "raman_active": false, "kinetic_energy": "H 95%", "motion": "turns H₂O groups"}, {"frequency_cm-1": 1613, "symmetry": "A1", "relative_intensity": null, "raman_active": true, "kinetic_energy": "H 93%", "motion": "bends H₂O groups"}, {"frequency_cm-1": 1615, "symmetry": "E (⊥ c)", "relative_intensity": 8, "raman_active": true, "kinetic_energy": "H 93%", "motion": "bends H₂O groups"}, {"frequency_cm-1": 1641, "symmetry": "A1", "relative_intensity": null, "raman_active": true, "kinetic_energy": "H 93%", "motion": "bends H₂O groups"}, {"frequency_cm-1": 1643, "symmetry": "E (⊥ c)", "relative_intensity": 0, "raman_active": true, "kinetic_energy": "H 93%", "motion": "bends H₂O groups"}, {"frequency_cm-1": 3497, "symmetry": "E (⊥ c)", "relative_intensity": 38, "raman_active": true, "kinetic_energy": "H 96%", "motion": "stretches O–H symmetrically"}, {"frequency_cm-1": 3507, "symmetry": "A1", "relative_intensity": null, "raman_active": true, "kinetic_energy": "H 96%", "motion": "stretches O–H symmetrically"}, {"frequency_cm-1": 3524, "symmetry": "E (⊥ c)", "relative_intensity": 100, "raman_active": true, "kinetic_energy": "H 93%", "motion": "stretches O–H antisymmetrically"}, {"frequency_cm-1": 3542, "symmetry": "A2 (∥ c)", "relative_intensity": 11, "raman_active": false, "kinetic_energy": "H 92%", "motion": "stretches O–H antisymmetrically"}, {"frequency_cm-1": 3543, "symmetry": "E (⊥ c)", "relative_intensity": 9, "raman_active": true, "kinetic_energy": "H 96%", "motion": "stretches O–H symmetrically"}, {"frequency_cm-1": 3572, "symmetry": "A1", "relative_intensity": null, "raman_active": true, "kinetic_energy": "H 96%", "motion": "stretches O–H symmetrically"}, {"frequency_cm-1": 3589, "symmetry": "E (⊥ c)", "relative_intensity": 55, "raman_active": true, "kinetic_energy": "H 92%", "motion": "stretches O–H antisymmetrically"}, {"frequency_cm-1": 3653, "symmetry": "A2 (∥ c)", "relative_intensity": 17, "raman_active": false, "kinetic_energy": "H 93%", "motion": "stretches O–H antisymmetrically"}]}, "structure": {"cell": {"a": 8.149, "c": 4.067}, "sites": [["Sr", "1a", 0, 0, 0], ["O", "3e", 0.3135, 0, 0], ["O", "3f", 0.786, 0, 0.5], ["H", "6g", 0.0954, 0.4331, 0.9044], ["H", "6g", 0.1088, 0.767, 0.4789], ["Br", "2d", "1/3", "2/3", 0.5593]], "relaxed_in": "r²SCAN+rVV10", "starting_structure": "a measured one from the Crystallography Open Database"}, "ground_state": {"method": "r²SCAN+rVV10", "program": "dft", "energy_above_hull_meV_per_atom": 0, "magnetic_order": "none"}, "notes_on_the_results": {"notes": ["The Born charges, as means over directions and each element's atoms, are 2.49 for Sr, −1.13 for O, 0.55 for H and −1.15 for Br. A line's dipole needn't follow from the mean Born charges, since their principal values run from −1.45 to −0.93 for O and from 0.16 to 1.06 for H."]}, "run_times": {"this_property": ["r²SCAN+rVV10 finite-difference Γ-point phonons with their ground state (21 atoms, 45 k-points): 39 s on 16 vCPUs (AMD EPYC).", "r²SCAN DFPT permittivity and Born charges with their ground state (21 atoms, 45 k-points, further k-points of its own for the field's response): 10 s on 16 vCPUs (AMD EPYC).", "Together these used 13 vCPU-minutes."]}}